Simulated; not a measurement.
{"formula": "Co5Si3", "space_group": "P6_3/mcm", "property": "magnetic moments under pressure", "method": {"name": "r²SCAN, from cells of slightly less and more volume with the shape and atoms relaxed, at 0 K", "program": "dft", "known_error": "In our tests of r²SCAN on three strongly magnetic metals, the net moment's fall with pressure was within 12% of the measured one in two of them, but three times too small in YFe₂, and in 29 crystals whose d ln m/d ln V was 1 or more, another meta-GGA found no magnetic order in half, and typically differed by a factor of two in the rest."}, "notes": ["The remaining notes are on the crystal's structure and ground state.", "r²SCAN puts the magnetic metals Cr, Fe and Co too low in energy beside many of their compounds, so one that has been made can seem unstable, most of all where that element is among its competing phases.", "r²SCAN can give a metal moments that are too large, or that the real one lacks, and can choose the wrong order."], "caution": "The crystal's structure or ground state is in some doubt; see the notes after the results.", "structure": {"cell": {"a": 6.606, "c": 4.627}, "sites": [["Co", "4d", "1/3", "2/3", 0], ["Co", "6g", 0.2548, 0, 0.25], ["Si", "6g", 0.6092, 0, 0.25]], "relaxed_in": "r²SCAN", "starting_structure": "a calculated one from the Alexandria database"}, "values": {"log_moment_slope_with_log_volume": 0.92, "hydrostatic_bulk_modulus_GPa": 198}, "ground_state": {"method": "r²SCAN", "program": "dft", "energy_above_hull_meV_per_atom": 47, "magnetic_order": "ferromagnetic"}, "notes_on_the_results": {"notes": ["With 2% less and more volume (steps of 0.02 in ln V), and the shape and atoms relaxed, in the same magnetic order, the pressure changes by +4.19 and −3.72 GPa, which is a bulk modulus of 198 GPa. Each 1% of volume changes a by 0.34% and c by 0.31%.", "The integral of the spin density's size, which is 0.71 μB per atom, changes by −1.86% when squeezed and by +1.84% when stretched, so d ln m/d ln V is 0.92. The net moment changes by −0.067 and +0.067 μB per formula unit.", "The remaining notes are on the crystal's structure and ground state.", "Another structure of this formula, one built by analogy in space group Pbam, lies 41 meV per atom below the crystal."]}, "run_times": {"this_property": ["r²SCAN relaxation in a fixed cell, 5 runs (16 atoms, 704 k-points, spin-polarised): from 28 s (3 steps) to 40 s (4 steps) on 16 vCPUs (AMD EPYC), summing to 2.8 min."]}}